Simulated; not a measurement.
{"formula": "ZnS", "space_group": "P3m1", "property": "Pockels effect", "method": {"name": "r²SCAN perturbation theory for χ⁽²⁾, the Raman tensors, the Born charges and the vibrations at Γ, in a clamped cell at 0 K and at low optical frequency", "program": "The DFT code, with our own scripts for combining those by Veithen, Gonze and Ghosez's formula", "known_error": "In our tests on ten bulk crystals with gaps over 1.5 eV in r²SCAN, a main entry was typically 16% from the measured one and 0.6 to 1.3 times it, but three or four times off against films of AlN and GaN, and other entries were rougher."}, "notes": ["r is in Voigt's notation, with x along a and z along c. Symmetry gives the entries that aren't listed, and all change sign in the inverted crystal.", "Each largest value is over all polarisations of the light and directions of the field. The field's sense, which isn't given, is the one that makes r positive, and its parts' signs follow that.", "A field E changes the refractive index n by −n³rE/2.", "The remaining notes are on the crystal's structure and ground state.", "The gap in r²SCAN is typically 20 to 30% too narrow, by our tests."], "structure": {"cell": {"a": 3.81, "c": 31.133}, "sites": [["Zn", "1a", 0, 0, 0], ["Zn", "1a", 0, 0, 0.2002], ["Zn", "1a", 0, 0, 0.4004], ["Zn", "1a", 0, 0, 0.7002], ["Zn", "1b", "1/3", "2/3", 0.1001], ["Zn", "1b", "1/3", "2/3", 0.5003], ["Zn", "1b", "1/3", "2/3", 0.8001], ["Zn", "1c", "2/3", "1/3", 0.3003], ["Zn", "1c", "2/3", "1/3", 0.6002], ["Zn", "1c", "2/3", "1/3", 0.9001], ["S", "1a", 0, 0, 0.0749], ["S", "1a", 0, 0, 0.2751], ["S", "1a", 0, 0, 0.4753], ["S", "1a", 0, 0, 0.7751], ["S", "1b", "1/3", "2/3", 0.1752], ["S", "1b", "1/3", "2/3", 0.5752], ["S", "1b", "1/3", "2/3", 0.8751], ["S", "1c", "2/3", "1/3", 0.3753], ["S", "1c", "2/3", "1/3", 0.6752], ["S", "1c", "2/3", "1/3", 0.975]], "relaxed_in": "r²SCAN", "starting_structure": "a calculated one from the Materials Project"}, "values": {"largest_r_pm_per_V": 2.07, "largest_n3r_pm_per_V": 26.2, "largest_n3r_over_the_permittivity_along_the_field_pm_per_V": 3.06, "of_the_largest_r": {"light_polarised": "along c", "field": "along c", "electrons_part_pm_per_V": 1.55, "ions_part_pm_per_V": 0.52, "clamped_permittivity_along_the_field": 8.57, "vibrations_that_give_most": [{"frequency_cm-1": 273, "part_pm_per_V": 0.52, "kinetic_energy": "67% on S and 33% on Zn"}]}, "r_pm_per_V": {"r33": -2.07, "r13": 1.01, "r51": 1.01, "r22": 0.89}, "electrons_parts_pm_per_V": {"r33": -1.55, "r13": 0.74, "r51": 0.74, "r22": 0.67}, "ions_parts_pm_per_V": {"r33": -0.52, "r13": 0.27, "r51": 0.27, "r22": 0.23}, "refractive_indices_for_light_polarised": {"across c": 2.328, "along c": 2.331}}, "measured": ["Measured on ZnS (wurtzite, P63mc): refractive index 2.372 (at 589 nm, in the basal plane).", "Measured on ZnS (P63mc): refractive index 2.356 (single crystal, at 633 nm, along c, uniaxial crystal).", "Measured on ZnS (hexagonal, P63mc): refractive index 2.35 (at 633 nm, in the basal plane).", "Measured on ZnS (wurtzite, P63mc): refractive index 2.35 (single crystal, at 671 nm, along c, artificial crystals, microscope).", "Measured on ZnS (wurtzite, P63mc): refractive index 2.356 (at 589 nm, in the basal plane).", "Measured on ZnS (P63mc): refractive index 2.368 (single crystal, at 600 nm, along c, uniaxial crystal)."], "ground_state": {"method": "r²SCAN", "program": "dft", "energy_above_hull_meV_per_atom": 0, "magnetic_order": "none"}, "notes_on_the_results": {"notes": ["The electrons' response keeps r²SCAN's own gap, which is about 2.7 eV on its k-mesh, though a mesh can miss the band edges. The cell is clamped, as above its acoustic resonances, so the part that a piezoelectric strain adds is left out.", "The product n³r is largest for about the same light and field as r.", "The ratio of n³r to the clamped permittivity along the field is largest for about the same light and field as r."]}, "run_times": {"this_property": ["r²SCAN DFPT Raman tensors and χ⁽²⁾ with their ground state (20 atoms, 36 k-points, 242-point k-mesh for the density and further k-points of its own for the field's response): 3.1 min on 16 vCPUs (AMD EPYC).", "r²SCAN DFPT Γ-point phonons, permittivity and Born charges with their ground state (20 atoms, 49 k-points, further k-points of its own for the field's response): 2.0 min on 16 vCPUs (AMD EPYC).", "Together these used 82 vCPU-minutes."]}}